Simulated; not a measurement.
{"formula": "GeIrO4", "space_group": "Cmmm", "property": "Mössbauer parameters", "of": {"nucleus": "193Ir"}, "method": {"name": "r²SCAN", "program": "dft", "known_error": "These runs use the DFT code's usual PAW data, as the ground state did."}, "notes": ["The hyperfine field rests on the calculated magnetic order, leaves out its orbital and dipolar parts, which can be as large, and isn't given as a value. It has hardly been tested at this nucleus, and may be several times off.", "Spin–orbit coupling is left out, which can move the gradients at and beside Ir. In our tests it moved some heavy elements' by next to nothing, and Bi's in Bi₂Se₃ by over half.", "The gradients are those of the magnetic state, whose order, uneven filling of the orbitals or slight distortion can give a site a gradient or an asymmetry that the structure's symmetry forbids.", "The gradient at Ir depends on how its open d shell is filled, which spin–orbit coupling, left out here, can change. In our tests on four salts of Fe with nearly degenerate d orbitals, the splittings were mostly 1.6 to 3 times too large.", "The remaining notes are on the crystal's structure and ground state.", "Without a U, r²SCAN can turn an insulating oxide or halide with moments into a metal.", "The magnetic orders were compared without spin–orbit coupling, which is strong on Ir, and can change which is lowest.", "r²SCAN can give a metal moments that are too large, or that the real one lacks, and can choose the wrong order."], "caution": "The crystal's structure or ground state is in some doubt; see the notes after the results.", "values": {"sites": {"Ir": {"isomer_shift_mm_per_s": -1.09, "quadrupole_splitting_mm_per_s": -3.13, "Vzz_1e21_V_per_m2": -20.0, "asymmetry": 0.32, "Vzz_axis": "along c", "contact_hyperfine_field_T": null}}}, "structure": {"cell": {"a": 6.296, "b": 6.34, "c": 3.033}, "sites": [["Ge", "2a", 0, 0, 0], ["Ir", "2c", 0.5, 0, 0.5], ["O", "4g", 0.2986, 0, 0], ["O", "4j", 0, 0.1868, 0.5]], "relaxed_in": "r²SCAN", "starting_structure": "a calculated one from the Open Quantum Materials Database"}, "ground_state": {"method": "r²SCAN", "program": "dft", "energy_above_hull_meV_per_atom": 99, "magnetic_order": "antiferromagnetic", "kind_of_order_is_decided_in_this_method": false}, "notes_on_the_results": {"notes": ["The parameters are for atoms at rest. Velocities are for the γ ray of 73 keV. The splitting has the sign of eQVzz, for the ground level's tabulated quadrupole moment Q of +751 mb (Stone, IAEA, INDC(NDS)-0833, 2021).", "At Ir the calculation gives a contact hyperfine field of size 27.1 T.", "By Löwdin's projections in the DFT code, Ir's d orbitals hold 7.01 electrons, and dxy + dx²−y² − (dxz + dyz)/2 − dz² is −0.14, with z along the axis of Vzz. These counts move charge from anions to cations, so they compare only between sites with like neighbours, and to about 0.03 electron. A positive imbalance makes Vzz more positive, but uneven p orbitals, which aren't counted, often outweigh it.", "The isomer shift is against Ir metal, from the density at the nucleus by a straight line that is fitted to the measured shifts of 7 sites. So few sites make the known error itself unsure, and five of them are complex ions, which we calculated in salts of our own choice.", "The remaining notes are on the crystal's structure and ground state.", "The magnetic order is undecided, since the lowest states are too close to rank with confidence."]}, "run_times": {"this_property": ["r²SCAN single point with electric field gradients (12 atoms, 1,500 k-points, spin-polarised): 35 s on 16 vCPUs (Intel Xeon).", "r²SCAN single point with electric field gradients on a coarser k-mesh as a check (12 atoms, 704 k-points, spin-polarised): 1.9 min on 4 vCPUs (Intel Xeon).", "r²SCAN single point (12 atoms, 720 k-points, spin-polarised): 38 s on 16 vCPUs (AMD EPYC).", "Together these used 27 vCPU-minutes."]}}